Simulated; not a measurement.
{"material": "amorphous SiO₂/largely crystalline HfO₂ with an oxide layer of 75% Pm and 25% Mg", "family": "dipole layers between amorphous silica and largely crystalline hafnia", "design": {"dopant": "Pm", "codopant": "Mg", "share": 25}, "added_cations_1e14_per_cm2": {"Mg": 1.81, "Pm": 5.44}, "method": "Learned potentials made this structure. NEP89 quenched the two films, and PET-MAD relaxed them, and then, with every mass set to 25 u, melted the middle of the stack at 5000 K, held it at 3200 K for 4.5 ps, cooled it to 1400 K in 9 ps and then to 100 K, and relaxed it. r²SCAN in our DFT code at 500 eV (PAW, Γ point, dipole correction) then relaxed it for up to 12 steps, towards 0.12 eV/Å. Atoms tagged 0 stayed where the potentials put them, and those tagged 2 moved as one body. The undoped stacks' and crystalline oxides' values were calculated beforehand in our DFT code, with the same PAW files. A threshold shift is the vacuum step of a blank, which is the same stack with a layer of HfO₂, less this stack's. The learned potential is poor for open 4f shells, so it melted La in place of Pm, and only the DFT relaxation tells the two apart. There Pm is trivalent, with its 4f electrons held in the core, so their levels are left out of the gap.", "check_against_measurements": "This method missed its check: for six elements, differences between mean shifts were 0.32 V off, where 0.25 was allowed and predicting no change gives 0.44. That supports a large change's direction, and not its size. The other quantities are unchecked. No measured shift was compared for Pm.", "limits": "There is no silicon channel, gate metal or fixed charge, and the layer was put at the interface by hand. The potentials have no explicit long-range electrostatics. PET-MAD's energies favour large dipoles more than r²SCAN's do, so it probably exaggerates differences between layers. The slab's free faces can set its gap. The melt's height is fixed by an assumed volume for each oxide, which the added thickness mostly repeats.", "note": "This is one small glass. Its step scatters from glass to glass by 0.6 to 1.2 V, depending on the layer, so only the mean of many is a prediction. A state's shares are as our DFT code divides it among the atoms, and another division would give other shares.", "caution": "Some of these results are doubtful; see the notes after them.", "zero_of_the_shifts": "The blank only adds HfO₂ to HfO₂, which should shift nothing, yet its vacuum step lies 0.26 ± 0.05 V from that of the stack with no layer, for an unknown cause. So the zero of these shifts is unsure by about that much, and those from the blank were mostly more negative than the measured ones.", "threshold_shift_of_all_cells_V": {"mean": -0.619, "standard_error": 0.078, "cells": 128, "mean_from_the_stack_with_no_layer": -0.355}, "r2SCAN": {"vacuum_step_hafnia_less_silica_eV": -1.678, "slab_gap_eV": 3.819, "highest_filled_state_shares": {"Si": 0.01, "O": 0.95, "Hf": 0.01, "Pm": 0.03, "Mg": 0.01}, "lowest_empty_state_shares": {"Si": 0.0, "O": 0.39, "Hf": 0.61, "Pm": 0.0, "Mg": 0.0}, "threshold_shift_V": 0.134, "largest_force_left_eV_per_angstrom": 0.109, "dopants": {"Mg": {"effective_coordination_number": 4.19, "oxygen_bond_angstrom": 2.009, "share_of_its_oxygens_on_Si": 0.44, "share_of_its_oxygens_on_Hf": 0.56}, "Pm": {"effective_coordination_number": 5.43, "oxygen_bond_angstrom": 2.343, "share_of_its_oxygens_on_Si": 0.27, "share_of_its_oxygens_on_Hf": 0.77}}, "Si_O_Si_bridges": 44, "oxygens_on_one_Si": 8, "O_O_bonds": 0}, "structure_from_the_learned_potentials": {"cell_angstrom": [10.5, 10.5, 29.0], "elements": "Si O Si Si Si O O O O Si O O Si O O O O O Si O O Si O O Si Si O Si O Si O O O O Si O O Si O Si O O O Si Si O Si Si Si O Si O O O Si O O O O O O O O Si O O O O O Si O O Hf O Hf O O O O O O Hf O O O Hf Hf O Hf O O Hf Hf Hf O O Hf O Hf O O Hf Hf Hf O Hf O O O Hf O O Hf Hf Hf O O O O O O Hf O O Hf O O O O O O O O O O Hf O O Hf Hf O O O O Pm Pm Pm Pm O O O Mg O O O Pm O O O O Pm O Mg", "tags": "0000100111000100000111001101100111011011100001101100001110011011110010002212121222122121222221112111211221222211221221211221112222211111121111111111111111111111111", "positions_angstrom": [[8.664, 9.329, 6.249], [10.185, 8.838, 6.188], [7.684, 6.596, 6.102], [7.259, 2.282, 8.528], [9.346, 8.612, 10.92], [2.057, 10.131, 6.17], [5.978, 1.662, 7.734], [1.316, 3.673, 12.465], [4.49, 4.9, 12.99], [2.805, 2.36, 9.126], [9.453, 3.037, 5.255], [3.985, 9.291, 7.645], [4.941, 5.082, 6.275], [0.324, 8.005, 10.477], [10.035, 4.465, 7.504], [1.264, 8.725, 8.234], [8.048, 9.364, 7.769], [1.68, 3.224, 8.301], [7.469, 8.053, 8.568], [3.58, 10.19, 12.308], [3.179, 7.678, 9.501], [4.633, 8.986, 11.847], [6.226, 5.941, 5.759], [8.746, 0.332, 5.639], [5.232, 4.416, 9.229], [4.077, 5.844, 11.747], [8.416, 2.32, 7.413], [8.288, 1.074, 11.363], [4.124, 3.25, 9.358], [5.539, 1.998, 6.188], [4.389, 0.881, 5.918], [3.126, 3.795, 18.554], [2.497, 5.682, 11.389], [5.845, 9.091, 12.887], [3.386, 0.126, 6.959], [2.512, 1.808, 10.639], [0.516, 4.845, 9.997], [2.026, 5.938, 6.123], [9.054, 8.041, 12.387], [6.546, 10.362, 13.651], [6.714, 3.744, 9.078], [6.88, 1.986, 5.266], [7.811, 8.13, 5.501], [4.512, 8.522, 8.946], [0.859, 4.606, 8.418], [1.231, 0.543, 12.606], [2.314, 0.417, 11.462], [1.22, 8.806, 6.612], [1.048, 4.973, 11.552], [5.065, 5.427, 10.489], [9.922, 4.499, 5.875], [8.8, 5.603, 5.48], [1.813, 5.718, 7.724], [5.887, 7.891, 8.428], [9.383, 6.71, 13.234], [2.039, 2.254, 14.531], [9.152, 10.209, 11.029], [4.932, 5.23, 7.879], [3.539, 5.602, 5.657], [2.05, 9.846, 10.327], [2.413, 8.808, 16.209], [0.9, 5.006, 5.359], [4.979, 9.33, 10.294], [1.71, 8.429, 9.7], [8.131, 8.017, 10.018], [10.47, 5.834, 12.428], [4.967, 3.49, 5.964], [1.839, 7.519, 5.87], [4.183, 7.45, 12.047], [8.409, 1.913, 5.842], [7.998, 6.759, 7.716], [3.024, 1.074, 8.203], [6.317, 5.306, 22.219], [7.428, 3.556, 21.928], [4.9, 0.158, 19.617], [10.15, 0.054, 21.731], [0.748, 5.261, 20.094], [7.759, 1.807, 23.742], [9.8, 3.391, 14.9], [4.95, 1.803, 23.694], [10.149, 3.549, 21.727], [3.652, 0.053, 23.318], [6.268, 5.331, 16.094], [2.18, 0.052, 21.926], [7.43, 0.058, 21.929], [5.029, 7.31, 19.451], [1.065, 1.803, 22.208], [6.183, 8.987, 20.095], [1.067, 8.803, 22.21], [2.508, 8.804, 23.74], [2.508, 1.806, 23.734], [8.904, 3.553, 23.316], [1.067, 5.302, 22.209], [10.021, 3.723, 19.563], [8.432, 3.332, 18.347], [0.527, 3.253, 17.804], [6.318, 8.807, 22.217], [3.729, 9.051, 19.313], [10.1, 6.963, 19.593], [5.761, 5.289, 19.762], [4.901, 0.056, 21.735], [7.56, 9.357, 18.355], [2.116, 1.996, 18.301], [8.904, 0.056, 23.318], [7.761, 5.304, 23.745], [0.257, 2.2, 13.556], [10.202, 1.804, 23.687], [4.951, 5.305, 23.693], [2.179, 7.053, 21.927], [6.314, 1.806, 22.218], [7.212, 2.308, 15.644], [3.434, 1.333, 16.928], [3.653, 7.052, 23.319], [3.65, 3.553, 23.318], [2.159, 8.442, 18.065], [10.147, 7.052, 21.727], [4.951, 8.803, 23.69], [0.972, 8.67, 20.066], [2.508, 5.303, 23.739], [7.768, 9.708, 14.416], [6.044, 1.825, 20.155], [8.907, 7.054, 23.318], [7.761, 8.81, 23.744], [3.488, 1.602, 19.755], [4.767, 3.358, 19.624], [5.705, 3.35, 17.838], [4.9, 7.054, 21.734], [10.202, 5.302, 23.684], [4.9, 3.554, 21.735], [2.18, 3.555, 21.922], [10.203, 8.799, 23.686], [9.901, 7.346, 14.66], [0.656, 7.081, 17.899], [5.971, 0.168, 17.855], [0.606, 1.861, 20.036], [10.319, 10.382, 19.633], [8.707, 5.481, 19.587], [7.429, 7.057, 21.934], [7.319, 4.949, 18.045], [5.408, 1.754, 16.334], [2.331, 5.133, 15.238], [8.969, 8.663, 19.624], [5.391, 0.445, 14.683], [3.535, 6.826, 18.247], [3.979, 5.049, 16.682], [0.236, 5.354, 15.999], [2.604, 0.127, 14.838], [7.348, 7.343, 15.579], [8.638, 5.892, 16.915], [1.203, 0.043, 18.165], [6.466, 7.442, 18.037], [3.01, 3.823, 13.91], [8.562, 9.01, 16.732], [9.226, 2.122, 12.132], [4.688, 3.206, 15.139], [9.208, 1.777, 16.582], [8.037, 5.903, 13.653], [7.0, 0.874, 12.414], [10.452, 0.567, 14.948], [7.705, 1.512, 9.887], [6.705, 3.953, 14.106], [8.749, 0.531, 18.646], [9.579, 9.342, 14.986]]}, "structure_after_r2SCAN": {"cell_angstrom": [10.5, 10.5, 29.0], "elements": "Si O Si Si Si O O O O Si O O Si O O O O O Si O O Si O O Si Si O Si O Si O O O O Si O O Si O Si O O O Si Si O Si Si Si O Si O O O Si O O O O O O O O Si O O O O O Si O O Hf O Hf O O O O O O Hf O O O Hf Hf O Hf O O Hf Hf Hf O O Hf O Hf O O Hf Hf Hf O Hf O O O Hf O O Hf Hf Hf O O O O O O Hf O O Hf O O O O O O O O O O Hf O O Hf Hf O O O O Pm Pm Pm Pm O O O Mg O O O Pm O O O O Pm O Mg", "tags": "0000100111000100000111001101100111011011100001101100001110011011110010002212121222122121222221112111211221222211221221211221112222211111121111111111111111111111111", "positions_angstrom": [[8.664, 9.329, 6.249], [10.185, 8.838, 6.188], [7.684, 6.596, 6.102], [7.259, 2.282, 8.528], [9.417, 8.638, 10.821], [2.057, 10.131, 6.17], [5.978, 1.662, 7.734], [1.5, 3.757, 12.384], [4.621, 5.0, 12.91], [2.803, 2.36, 9.127], [9.453, 3.037, 5.255], [3.985, 9.291, 7.645], [4.941, 5.082, 6.275], [0.333, 7.914, 10.386], [10.035, 4.465, 7.504], [1.264, 8.725, 8.234], [8.048, 9.364, 7.769], [1.68, 3.224, 8.301], [7.469, 8.053, 8.568], [3.746, 10.289, 12.278], [3.209, 7.656, 9.478], [4.773, 9.072, 11.801], [6.226, 5.941, 5.759], [8.746, 0.332, 5.639], [5.229, 4.421, 9.224], [4.158, 5.95, 11.694], [8.416, 2.32, 7.413], [8.524, 1.11, 11.265], [4.107, 3.269, 9.402], [5.539, 1.998, 6.188], [4.389, 0.881, 5.918], [3.365, 4.009, 18.324], [2.566, 5.838, 11.378], [6.022, 9.201, 12.781], [3.386, 0.126, 6.959], [2.484, 1.76, 10.613], [0.573, 4.892, 9.991], [2.026, 5.938, 6.123], [9.184, 8.188, 12.335], [6.744, 10.429, 13.587], [6.702, 3.735, 9.082], [6.88, 1.986, 5.266], [7.811, 8.13, 5.501], [4.512, 8.522, 8.946], [0.859, 4.606, 8.418], [1.421, 0.524, 12.732], [2.381, 0.394, 11.479], [1.22, 8.806, 6.612], [1.148, 5.059, 11.521], [5.103, 5.498, 10.43], [9.922, 4.499, 5.875], [8.8, 5.603, 5.48], [1.813, 5.718, 7.724], [5.887, 7.891, 8.428], [9.481, 6.831, 13.145], [2.218, 2.36, 14.488], [9.345, 10.245, 10.828], [4.932, 5.23, 7.879], [3.539, 5.602, 5.657], [2.071, 9.742, 10.442], [2.654, 9.084, 15.96], [0.9, 5.006, 5.359], [5.005, 9.399, 10.233], [1.735, 8.386, 9.687], [8.135, 8.035, 10.019], [10.555, 5.897, 12.396], [4.967, 3.49, 5.964], [1.839, 7.519, 5.87], [4.318, 7.544, 12.02], [8.409, 1.913, 5.842], [7.998, 6.759, 7.716], [3.024, 1.074, 8.203], [6.618, 5.567, 21.974], [7.73, 3.817, 21.683], [5.182, 0.39, 19.362], [10.452, 0.315, 21.486], [1.04, 5.547, 19.864], [8.061, 2.068, 23.497], [10.132, 3.682, 14.746], [5.252, 2.064, 23.449], [10.45, 3.81, 21.482], [3.954, 0.314, 23.072], [6.333, 5.618, 15.9], [2.482, 0.314, 21.68], [7.732, 0.319, 21.684], [5.318, 7.552, 19.202], [1.367, 2.064, 21.963], [6.473, 9.237, 19.849], [1.368, 9.064, 21.965], [2.81, 9.065, 23.495], [2.809, 2.067, 23.489], [9.206, 3.814, 23.07], [1.368, 5.563, 21.964], [10.308, 3.998, 19.34], [8.627, 3.522, 18.331], [0.742, 3.506, 17.568], [6.619, 9.068, 21.972], [4.03, 9.277, 19.043], [10.398, 7.241, 19.358], [6.02, 5.524, 19.572], [5.202, 0.317, 21.489], [7.893, 9.572, 18.156], [2.378, 2.206, 18.042], [9.206, 0.317, 23.072], [8.063, 5.566, 23.5], [0.429, 2.296, 13.502], [10.504, 2.065, 23.442], [5.253, 5.566, 23.448], [2.481, 7.314, 21.682], [6.616, 2.068, 21.973], [7.42, 2.618, 15.403], [3.746, 1.465, 16.758], [3.955, 7.314, 23.074], [3.952, 3.814, 23.072], [2.448, 8.662, 17.803], [10.449, 7.313, 21.482], [5.252, 9.064, 23.445], [1.281, 8.913, 19.807], [2.809, 5.564, 23.494], [7.845, 9.704, 14.478], [6.309, 2.071, 19.915], [9.208, 7.315, 23.073], [8.062, 9.071, 23.499], [3.751, 1.829, 19.514], [4.997, 3.576, 19.421], [5.947, 3.592, 17.644], [5.201, 7.315, 21.489], [10.504, 5.563, 23.439], [5.201, 3.815, 21.49], [2.481, 3.816, 21.677], [10.504, 9.06, 23.441], [10.037, 7.443, 14.562], [0.93, 7.29, 17.638], [6.305, 0.41, 17.635], [0.902, 2.118, 19.784], [10.627, 10.637, 19.372], [8.995, 5.788, 19.305], [7.73, 7.318, 21.689], [7.532, 5.141, 17.898], [5.694, 1.97, 16.178], [2.559, 5.325, 15.116], [9.259, 8.96, 19.496], [5.567, 0.624, 14.53], [3.854, 7.061, 17.96], [4.173, 5.238, 16.54], [0.483, 5.599, 15.787], [3.07, 0.348, 14.656], [7.636, 7.457, 15.496], [8.826, 5.808, 16.604], [1.544, 0.255, 17.956], [6.791, 7.617, 17.844], [3.153, 3.939, 13.861], [8.934, 8.922, 16.676], [9.54, 2.146, 11.935], [4.819, 3.389, 15.05], [9.404, 2.269, 16.414], [8.082, 6.109, 13.522], [7.331, 0.892, 12.397], [10.383, 0.859, 14.915], [7.771, 1.539, 9.868], [6.68, 4.316, 14.039], [9.125, 0.721, 18.247], [9.757, 9.535, 14.963]]}, "notes_on_the_results": {"known_limit": "Where our DFT code holds a lanthanide's 4f shell in the core, it uses pslibrary's PAW files with an added f projector. That projector was set by agreement with VASP, so a repeat in VASP isn't wholly independent. "}, "run_times": ["melt and quench of 2 cells with the learned potential PET-MAD, 64 runs (163 atoms): 2,687 to 6,973 s each on 4 vCPUs (AMD EPYC, Intel Xeon).", "r²SCAN relaxation in our DFT code, 128 runs (163 atoms): 160 to 1,145 s each on 16 vCPUs (AMD EPYC, Intel Xeon).", "HSE06 single point in our DFT code, 4 runs (163 atoms): 549 to 961 s each on 16 vCPUs (AMD EPYC, Intel Xeon)."]}